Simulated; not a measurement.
{"material": "amorphous La₃₇Hf₃₄Al₂₉ oxide", "nominal_atomic_percent": {"Al": 10.86, "Hf": 12.73, "La": 13.86, "O": 62.55}, "how_its_cells_were_made": "The learned potential PET-MAD-S 1.6 cooled 6 melts of about 102 atoms (starting temperature 4200 to 4500 K) at 92 to 99 K/ps, with its pressure corrected to DFT's, to 45% of their starting temperature, and then to 300 K in a few ps. VASP, in r²SCAN+rVV10 without spin, then relaxed each glass's atoms and volume at 0 K. Springs kept the hot anions from pairing. So fast a quench leaves more disorder than a real glass has, and the composition may really crystallise or unmix.", "cell": "Number 3 of 6. One cell's values scatter about the glass's.", "atoms_in_the_cell": {"Al": 11, "Hf": 13, "La": 15, "O": 65}, "structure": {"method": "A learned potential's quench, last relaxed in r²SCAN+rVV10 by our DFT code.", "cubic_cell_side_angstrom": 11.359, "positions_angstrom": {"Al": [[8.93, 4.74, 11.34], [0.32, 11.11, 2.16], [6.6, 5.71, 2.69], [1.24, 4.33, 9.88], [2.08, 3.48, 4.76], [2.59, 9.71, 2.76], [5.93, 2.72, 7.86], [0.7, 7.9, 3.56], [5.54, 9.71, 1.24], [7.19, 9.43, 10.13], [9.92, 10.31, 11.22]], "Hf": [[2.28, 1.99, 1.62], [4.55, 3.7, 10.12], [8.07, 3.16, 3.01], [6.98, 8.61, 4.59], [3.72, 6.88, 4.9], [6.54, 6.67, 10.47], [11.31, 1.91, 10.59], [6.46, 5.93, 7.24], [1.87, 9.79, 6.33], [0.48, 7.11, 11.22], [10.79, 1.85, 5.15], [10.35, 10.22, 5.09], [5.53, 2.12, 1.52]], "La": [[7.73, 1.24, 10.52], [8.89, 7.88, 1.81], [11.25, 4.58, 2.14], [2.28, 1.92, 7.7], [5.14, 3.76, 4.61], [4.52, 0.45, 4.8], [9.18, 5.88, 5.15], [9.46, 3.93, 8.21], [5.21, 9.42, 7.45], [7.95, 0.54, 6.84], [8.0, 11.24, 2.73], [2.03, 10.08, 10.05], [3.63, 6.81, 1.35], [3.09, 6.9, 8.76], [10.09, 8.16, 8.19]], "O": [[7.51, 7.44, 6.23], [4.96, 5.66, 6.07], [3.72, 2.74, 0.43], [0.38, 8.71, 5.13], [5.93, 2.06, 6.25], [1.02, 9.13, 8.13], [5.8, 0.1, 1.08], [10.91, 8.91, 10.75], [0.85, 9.26, 2.41], [1.38, 6.18, 1.35], [7.7, 6.97, 3.49], [5.9, 8.73, 11.15], [6.13, 2.79, 11.01], [2.33, 7.82, 10.85], [0.72, 5.99, 9.63], [3.29, 2.41, 5.48], [0.28, 1.33, 1.15], [2.46, 7.66, 3.48], [7.85, 4.65, 6.72], [2.95, 7.89, 6.53], [10.11, 10.5, 1.57], [3.36, 11.04, 6.94], [9.76, 2.09, 6.8], [9.09, 0.55, 4.78], [6.95, 6.5, 1.08], [5.62, 7.2, 8.59], [1.5, 3.08, 3.12], [0.8, 3.12, 5.88], [3.74, 9.14, 9.04], [9.89, 3.29, 3.96], [11.32, 0.31, 3.77], [6.87, 10.57, 8.85], [6.08, 3.99, 2.16], [0.34, 3.15, 8.93], [1.61, 0.99, 9.86], [5.69, 4.39, 8.45], [10.1, 6.11, 0.3], [7.52, 2.25, 8.48], [10.76, 6.74, 3.28], [6.53, 1.77, 3.51], [9.43, 9.89, 6.8], [9.6, 3.22, 10.67], [2.81, 4.32, 9.17], [3.94, 9.19, 1.74], [10.11, 6.15, 7.23], [8.05, 7.97, 9.7], [7.89, 5.26, 10.04], [6.67, 9.29, 2.56], [8.82, 4.49, 1.72], [2.82, 10.22, 4.43], [6.59, 10.49, 5.37], [8.19, 10.16, 0.0], [4.69, 5.72, 10.76], [1.08, 3.56, 0.13], [7.98, 1.84, 1.44], [9.01, 9.22, 3.93], [7.32, 4.66, 4.12], [0.51, 0.0, 6.22], [4.47, 2.16, 8.73], [2.17, 11.28, 1.85], [4.96, 6.18, 3.25], [3.95, 1.85, 2.83], [5.11, 8.34, 5.08], [2.8, 5.04, 4.66], [10.1, 0.35, 10.2]]}}, "density": {"method": "The volume that VASP's r²SCAN+rVV10 gave after the learned potential's quench.", "known_error": "It was 4% from the measured density (root mean square) in 45 oxide glasses and dense films.", "g_per_cm3": 6.5}, "thermal_conductivity": {"method": "Calculated by the harmonic theory of Allen and Feldman, in r²SCAN+rVV10 without spin, by our plane-wave PAW DFT code. That relaxed the cell's atoms again at its volume, to 0.003 eV/Å, and found its force constants by perturbation theory, at 500 eV and Γ. They were interpolated to 4×4×4 wavevectors, with the long-ranged forces of the Born charges. A mode's diffusivity sums its couplings to the others by the heat flux, and we gave that sum's delta function a Gaussian's standard deviation of 1 meV, which is four spacings of the lower half of the modes. The modes have Bose–Einstein statistics, and the structure is frozen at every temperature. Anharmonicity, the long free paths of sound waves, any electrons' heat and a film's interfaces are left out.", "known_error": "It usually reads low, and it failed its check on films. For about 55 bulk oxide glasses at room temperature, it gave a median 0.8 of the measured value, and 0.65 to 1.1 for eight in ten. About a quarter of those were measured as diffusivities, which we multiplied by our own heat capacities. For 19 oxide and nitride films the median was 0.8 too, but that range was 0.5 to 1.6, and it predicted the changes between one laboratory's films no better than assuming none. In–Zn and In–Ga–Zn oxides read 0.45 to 0.75, and no oxide of Hf or Zr could be checked. Other temperatures are nearly unchecked, and the cold values can be much lower still, as Si₃N₄'s was at 100 K.", "at_300_k_w_per_m_k": 0.736, "along_x_y_and_z_at_300_k_w_per_m_k": [0.766, 0.755, 0.688], "by_temperature_w_per_m_k": {"100 K": 0.372, "150 K": 0.509, "200 K": 0.61, "250 K": 0.684, "300 K": 0.736, "400 K": 0.803, "500 K": 0.84, "600 K": 0.862}}, "dielectric_response": {"method": "Perturbation theory in r²SCAN+rVV10 by our DFT code, on a shifted 2×2×2 mesh, with the ions' part from the harmonic modes at Γ. One soft mode can dominate that part in a cell.", "known_error": "These weren't themselves checked against measurements. In 356 oxide cells both constants were a median 2% above those of a method in VASP, whose static constant erred by about 25% against measured oxides. That one was 1.6 to 1.8 times too high for five of nine films with much La or Zr, and only 0.4 to 0.6 of the four highest measured constants, those of Nb₂O₅, SrTa₂O₆, LaLuO₃ and a bismuth borate.", "electronic_dielectric_constant": 3.83, "static_dielectric_constant": 18.3, "mean_born_charges_e": {"Al": 2.81, "Hf": 4.71, "La": 4.11, "O": -2.36}}, "run_times": ["r²SCAN+rVV10 relaxation, perturbation theory with a field and Allen–Feldman sums in our DFT code (104 atoms): 859 s on 16 vCPUs (AMD EPYC)."]}